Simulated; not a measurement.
{"film": "amorphous In–Ga–Zn oxide (In:Ga:Zn = 1:1:2)", "defect": "one added H", "method": "Plane-wave PAW DFT in VASP 6.6.1, with the potentials In_d, Ga_d_GW, Zn, O and H, at 450 eV, in a periodic amorphous cell of about 72 metal atoms, made self-consistent at the one k-point (¼, ¼, ¼). Each run begins with a rough one in PBEsol, which in a charged cell gives a BRMIX warning, as it starts from neutral atoms. Every run is a single point at a structure that r²SCAN relaxed in our DFT code, in a cell that a learned potential had quenched. A defect's structure is a minimum from a search about one site. It needn't be the lowest there, nor its charge the stable one. The cell has one defect for about 100 O, and a uniform background cancels any charge. Its O are matched to the perfect film's by the least movement, which also names any vacant site, and a distance from the defect is from the nearest of that site and its H. r²SCAN and LAK are meta-GGAs, and HSE06 is a screened hybrid. A shift is a core electron's binding energy, as XPS sees it, less its element's mean in the perfect cell. An initial-state shift has no hole, and is that of the depth of r²SCAN's 1s level, for the metals too. A shift with the hole comes from the cost in total energy of taking an electron from one atom's O 1s, In 3d, Ga 2p or Zn 2p shell and out of the cell, while the valence electrons relax, without spin, and the atoms and the other core electrons are held. That cost less the 1s level's depth is set against its mean over eight O, or two atoms of that metal, drawn at random from the perfect cell, and the difference is added to the initial-state shift. A defect's cell is aligned with the perfect one on the levels of the half of the atoms that lie furthest from the defect. The atoms described are any hydroxyl's O, the nearest metal to any H on metal and, where electrons are trapped, the nearby metal or pair of metals whose spheres gain most s electrons in r²SCAN. Beside an H, those must also match the metals that hold the electrons in our DFT code. If that leaves no O or no metal, the most changed one is added, which is that within 4 Å whose 1s level the defect moves most, up or down. In, Ga and Zn count as bonded to O within 2.65, 2.35 and 2.5 Å, and to H within 2.45, 2.2 and 2.25, and H to O within 1.3.", "film's_making": "The film is modelled by 8 cubic, periodic and stoichiometric cells of 162 atoms, with no surface and no hydrogen of their own. A learned potential cooled each from a melt, at 30 K/ps from 1,900 to 700 K, at no pressure. Most compositions were cooled more slowly, but those like this one then tend to crystallise. r²SCAN relaxed the cells to zero pressure, though a cube keeps a shear stress of about 1 GPa, and aged them: it put a vacancy (neutral, and +2) or a proton at each O, or a hydride beside each metal atom, relaxed, undid that and relaxed again, and kept any form that was over 0.04 eV lower with no O–O or metal–metal bond. A wider search can still find lower ones. A sputtered or ALD film isn't made so, and its structure may differ.", "known_errors": "An initial-state shift can have the wrong sign beside a defect: in our first 450 or so defects, r²SCAN's hole added 0.4 to 1.0 eV at a hydroxyl, and took 0.3 to 1.0 eV from a metal with trapped electrons, 0.2 ± 0.1 from a hydride's metal and 0.1 ± 0.2 from an O beside a vacancy. Beside a charged defect that was alone, with no free carriers, the shifts would be roughly 0.2 eV higher for each positive charge and lower for each negative one, which can be 100% of them, and that isn't added. The few drawn atoms leave the zero of the shifts with a hole unsure by about 0.04 eV, or 8% of a shift of 0.5 eV. In five defects' cells, a cutoff of 600 eV or four k-points moved r²SCAN's shifts by at most 0.01 eV, or 2% of their mean size. Between gases, such shifts were within about 5% of those of PySCF with all electrons, though each metal had only two or three gases. No larger cell was tried, and no second code has repeated a film.", "lab_check": "Against hydroxyls' measured O 1s shifts in eight crystalline hydroxides and oxyhydroxides, r²SCAN's were 14% (0.16 eV) off on average, mostly too small, which passes our bar of 25%. LAK's and HSE06's were 12% off. In amorphous InGaZnO₄, ZnGa₂O₄ and ZnAl₂O₄, seven separations of O 1s from a metal's line, less the same in that metal's own oxide, were 92% (0.23 eV) off in r²SCAN, which misses that bar, though the sources themselves scatter by 0.1 to 0.3 eV. The shifts of metal–metal bonds in GaSe and InSe had the right sign and were 33% too small, but are too few for a test. No shift at a vacancy or a hydride was checked.", "series": "XPS shifts: added H atoms in amorphous In–Ga–Zn oxide (In:Ga:Zn = 1:1:2)", "cell": {"name": "cell 5, site 81", "atoms_with_no_defect": "In18 Ga18 Zn36 O90", "side_Å": 12.83, "film's_density_g/cm³": 5.67}, "charge": "+1", "hydrogen_is": "a hydroxyl", "atoms_within_4_Å_of_the_defect_or_described_below,_by_their_numbers_in_this_cell,_xyz_in_Å": "H 162: 0.00 0.00 0.00; O 160: 0.09 0.90 -0.34; Zn 55: -1.62 1.41 -1.36; Zn 65: 1.80 1.22 -1.43; In 8: 0.35 2.21 1.62; O 161: 0.79 0.52 2.64; Zn 58: 0.57 -2.79 0.00; O 157: 1.15 -2.10 -1.67; Zn 54: 0.09 -0.94 -2.78; O 135: -1.67 -0.16 -2.62; O 94: 2.35 -2.03 0.88; O 117: -1.13 -2.99 0.88; Zn 38: 2.87 -1.41 -1.00; O 86: 2.11 2.57 0.52; Zn 70: 2.31 -0.77 2.38; O 144: 1.08 0.66 -3.29; O 81: 3.44 0.41 -0.68; O 142: -3.19 1.50 -0.30; O 116: -1.13 3.42 0.73; O 108: -1.09 3.12 -2.22", "atoms": [{"line": "O 1s of atom 160", "is": "a hydroxyl's O", "neighbours_(and_how_many_O_each_metal_has)": "Zn at 2.05 Å (5 O), Zn at 2.06 Å (4 O), In at 2.37 Å (5 O); H at 0.966 Å", "from_the_defect_Å": 0.97, "in_the_perfect_film": "Zn at 1.90 Å (4 O), Zn at 1.93 Å (4 O), In at 2.14 Å (5 O)", "moved_from_there_Å": 0.09, "initial-state_shift_in_r²SCAN_eV": 1.07, "of_which_the_change_from_the_perfect_film_eV": 1.82, "shift_with_the_hole_eV": {"r²SCAN": 1.76, "LAK": 1.89, "HSE06": 1.79}}, {"line": "Zn 2p of atom 55", "is": "the most changed metal within 4 Å", "neighbours": "O at 1.90, 1.98, 2.02 and 2.06 Å; nearest metal Zn at 3.05 Å", "from_the_defect_Å": 2.55, "in_the_perfect_film": "O at 1.92, 1.93, 2.06 and 2.07 Å; nearest metal Zn at 3.05 Å", "moved_from_there_Å": 0.19, "initial-state_shift_in_r²SCAN_eV": -0.14, "of_which_the_change_from_the_perfect_film_eV": 0.44, "shift_with_the_hole_eV": {"r²SCAN": -0.14, "LAK": -0.18, "HSE06": -0.16}}], "other_atoms_within_4_Å": {"columns": "the atom (and its neighbours), its distance from the defect in Å, its initial-state shift in r²SCAN, and the change in that from the perfect film, in eV", "rows": ["Zn 65 (5 O, was 4 O) 2.60 0.54 0.35", "In 8 (5 O) 2.76 0.24 0.35", "O 161 (InGaZn) 2.81 -0.30 -0.04", "Zn 58 (4 O) 2.85 0.04 0.07", "O 157 (Zn4) 2.92 0.12 0.07", "Zn 54 (4 O) 2.94 -0.14 0.07", "O 135 (In2Zn2) 3.11 0.29 0.17", "O 94 (GaZn3) 3.23 0.33 -0.07", "O 117 (InGaZn) 3.32 -0.11 0.05", "Zn 38 (4 O) 3.35 0.06 -0.03", "O 86 (In2GaZn) 3.36 0.03 0.18", "Zn 70 (4 O) 3.40 0.02 -0.11", "O 144 (InZn3) 3.53 -0.16 0.12", "O 81 (InGaZn2) 3.53 0.46 0.02", "O 142 (InZn2) 3.54 -0.50 0.18", "O 116 (In2Zn2) 3.68 0.00 0.18", "O 108 (In3Zn) 3.98 0.01 0.24"]}, "initial-state_shifts_in_r²SCAN_of_the_cell's_89_O_other_than_a_hydroxyl's": {"mean_change_from_the_perfect_film_of_the_11_within_4_Å_eV": 0.1, "greatest_eV": {"here": 0.76, "at_the_same_sites_in_the_perfect_film": 0.72}, "number_over_+0.8_eV": {"here": 0, "at_the_same_sites_in_the_perfect_film": 0}}, "rough_addition_to_the_shifts_beside_the_defect_if_it_were_alone,_with_no_background_or_free_carriers,_as_a_point_charge_in_the_film's_calculated_static_permittivity_eV": 0.23, "mean_seconds_for_one_hole_on_16_vCPUs,_with_the_last_two_starting_from_r²SCAN's_orbitals": {"the start in PBEsol": 248, "r²SCAN": 404, "LAK": 425, "HSE06": 2468}, "run_times": ["r²SCAN ground state, with core levels and field gradients, in VASP, 2 runs (162 to 163 atoms): 493 to 559 s each on 16 vCPUs (AMD EPYC, Intel Xeon).", "single points with a core hole in r²SCAN, then LAK, then HSE06, in VASP, 2 runs (163 atoms): 3,269 to 3,823 s each on 16 vCPUs (AMD EPYC, Intel Xeon).", "LAK ground state, with core levels and field gradients, in VASP (163 atoms): 1,036 s on 16 vCPUs (AMD EPYC).", "HSE06 ground state, with core levels and field gradients, in VASP (163 atoms): 2,736 s on 16 vCPUs (Intel Xeon)."]}